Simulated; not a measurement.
{"formula": "Pb4Sb6S13", "space_group": "C2/m", "property": "refractive index and optical absorption", "method": {"name": "r²SCAN+rVV10 by independent particles, moved to HSE06's gap, without excitons, local fields, phonons or spin–orbit coupling", "program": "dft", "known_error": "In our tests on 54 crystals with direct gaps over 1.2 eV, it missed the refractive index measured below the gap by 3% on average, while Abbe numbers were about a quarter too high, and absorption near the edge was often only half the measured."}, "notes": ["Local fields would lower the index and the absorption most for light polarised perpendicular to its layers. In our tests on four layered semiconductors, that index less the one within the layers was 0.2 to 0.6 too high, so a large birefringence may be half the real one, and a small one many times too small or of the wrong sign. If p, d or f levels of Pb and Sb form a band edge, spin–orbit coupling mixes them, which can brighten a weak or forbidden transition, though not one that parity forbids, and can shrink the spread between polarisations.", "The onsets share the error of HSE06's gap. In our tests on 150 semiconductors to which it gave 1 to 4 eV, HSE06 missed the measured gap by 0.3 eV on average, and was up to about 1 eV too narrow in ionic ones.", "Coordinates of k are in the reciprocal axes of the conventional cell.", "The remaining notes are on the crystal's structure and ground state.", "Without spin–orbit coupling, a narrow gap in r²SCAN+rVV10 of a compound of Sb, Te, Hg or Tl can be too wide as well as too narrow."], "caution": "Some of these results are doubtful; see the notes after them.", "values": {"refractive_index_at_long_wavelengths": 3.49, "electronic_permittivity": 12.2, "refractive_index_at_589_nm": 4.44, "refractive_index_at_589_nm_by_polarisation": {"at 6° from a": 3.72, "nearly perpendicular to the ab plane": 4.3, "along b": 5.19}, "birefringence_at_long_wavelengths": 0.553, "birefringence_at_589_nm": 1.473, "abbe_number": null, "onset_of_direct_absorption_at_1_per_μm_eV": 1.63, "onset_above_band_gap_eV": 0.17, "onset_of_direct_absorption_at_10_per_μm_eV": 2.2, "direct_absorption_at_589_nm_per_μm": 7.9, "efficiency_of_an_ideal_solar_cell_0.5_μm_thick_by_direct_absorption_percent": 27.8}, "structure": {"cell": {"a": 33.232, "b": 3.926, "c": 23.794, "beta": 132.92}, "sites": [["Pb", "4i", 0.0199, 0, 0.2511], ["Pb", "4i", 0.1337, 0, 0.9894], ["Pb", "4i", 0.1659, 0, 0.4869], ["Pb", "4i", 0.1947, 0, 0.7016], ["Sb", "4i", 0.195, 0, 0.8857], ["Sb", "4i", 0.3357, 0, 0.6743], ["Sb", "4i", 0.3551, 0, 0.851], ["Sb", "4i", 0.4211, 0, 0.3118], ["Sb", "4i", 0.4396, 0, 0.5032], ["Sb", "4i", 0.4922, 0, 0.9093], ["S", "4i", 0.0516, 0, 0.4164], ["S", "4i", 0.0619, 0, 0.013], ["S", "4i", 0.0749, 0, 0.2014], ["S", "4i", 0.0792, 0, 0.6057], ["S", "4i", 0.0914, 0, 0.7786], ["S", "4i", 0.2035, 0, 0.2415], ["S", "4i", 0.2235, 0, 0.4196], ["S", "4i", 0.3065, 0, 0.8934], ["S", "4i", 0.3133, 0, 0.0527], ["S", "4i", 0.3208, 0, 0.2234], ["S", "4i", 0.34, 0, 0.4209], ["S", "4i", 0.3894, 0, 0.6371], ["S", "4i", 0.4563, 0, 0.1303]], "relaxed_in": "r²SCAN+rVV10", "starting_structure": "a calculated one from the Open Quantum Materials Database"}, "ground_state": {"method": "r²SCAN+rVV10", "program": "dft", "energy_above_hull_meV_per_atom": 7, "magnetic_order": "none"}, "notes_on_the_results": {"notes": ["Every transition is moved up by 0.33 eV, which makes the least direct gap 1.46 eV, as in HSE06. That is also its band gap.", "The transition across r²SCAN+rVV10's least direct gap, at the zone-boundary point k = (1, 0, −0.5), is weak: its Kane energy 2|p|²/m is 0.44 eV, as a mean over polarisations. The first transition at that point whose mean Kane energy is 1 eV or more lies 0.31 eV higher.", "Some polarisation reaches 1 per μm at 1.50 eV, and at 1.87 eV all of them do, a spread of 0.36 eV. The first polarisation lies at 63° from c and the last along b, 90° apart.", "Up to 8 eV, the mean ε₂, smoothed by 0.1 eV, has a peak of 19 at 3.3 eV.", "Light of 589 nm lies above the direct gap, so the index there is the real part of a complex one, which we haven't tested and which can change fast with the wavelength. The mean index rises by 0.3957 from 656 to 486 nm, for an Abbe number of 8.7, which doesn't count, since the crystal absorbs at or near those wavelengths.", "Sunlight (AM1.5G) offers 30.3 mA/cm² above the band gap of 1.46 eV, of which a film 500 nm thick on a mirror, with no reflection at its front, absorbs 26.0. With only the radiative loss of a perfect absorber with that gap, a film's efficiency would be 27.8%.", "Spin–orbit coupling, which is left out, narrows the least direct gap by 0.07 eV, and may move the onsets by as much."]}, "run_times": {"this_property": ["HSE06 single point with band energies (46 atoms, 5 k-points, bands at 8 k-points): 69 s on 32 vCPUs (AMD EPYC).", "r²SCAN+rVV10 single point with independent-particle optics (46 atoms, 20 k-points, 10-point k-mesh for the optics, 430 bands, k·p interpolation between the k-points): 89 s on 16 vCPUs (AMD EPYC).", "r²SCAN+rVV10 single point with independent-particle optics (46 atoms, 20 k-points, 1 k-point for the optics, 68 empty bands): 70 s on 16 vCPUs (AMD EPYC).", "Together these used 79 vCPU-minutes."]}}